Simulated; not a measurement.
{"formula": "InAlSnF6", "space_group": "Cm", "property": "Seebeck coefficient against doping and temperature", "of": {"carriers": "electrons"}, "method": {"name": "Boltzmann equation at a constant relaxation time, on HSE06's bands with spin–orbit coupling, as our own script fitted them to its levels and r²SCAN's", "program": "The DFT code and BoltzTraP2 26.3.1", "known_error": "In our only tests with gaps over 1 eV in r²SCAN, on three oxides and TiCoSb, whose gaps reach 2.2 eV, it fell short of all 14 measured coefficients, typically by a third."}, "notes": ["BoltzTraP2 interpolated the bands from 439 k-points that symmetry leaves distinct, and misses further points near the edges by about 1 meV.", "Each mass is that of one parabolic band with as many electrons and the same conductivity or Seebeck coefficient.", "The values without an axis are for grains of all orientations side by side. In so low a symmetry the axes are the conductivity's principal ones, which are found anew at each doping and temperature.", "While one sign of carrier conducts, the coefficient depends on how the relaxation time changes with energy, and not on its length. The second set of values has scattering in proportion to the density of states, which in doped crystals missed measurements by more, nearly always falling short, and sometimes had the wrong sign.", "Doping only moves the Fermi level in the static crystal's bands, which is crude at 10²¹ per cm³. Phonon drag and polarons are left out, and whether the crystal can be so doped or so heated isn't calculated.", "The remaining notes are on the crystal's structure and ground state.", "The gap of a halide in r²SCAN+rVV10 is typically 25 to 35% too narrow, by our tests."], "structure": {"cell": {"a": 9.117, "b": 6.019, "c": 4.92, "beta": 90.42}, "sites": [["In", "2a", 0, 0, 0], ["Al", "2a", 0.3351, 0, 0.4335], ["Sn", "2a", 0.6603, 0, 0.5322], ["F", "2a", 0.2013, 0, 0.6907], ["F", "2a", 0.4958, 0, 0.2008], ["F", "4b", 0.2395, 0.2162, 0.2507], ["F", "4b", 0.4477, 0.2078, 0.6101]], "relaxed_in": "r²SCAN+rVV10", "starting_structure": "a calculated one from the Alexandria database"}, "values": {"net_doping_per_cm3": [1e+18, 1e+19, 1e+20, 1e+21], "seebeck_coefficient_microvolt_per_K": {"300 K": [-525, -329, -153, -67], "600 K": [-642, -445, -257, -119], "900 K": [-716, -518, -325, -157]}, "seebeck_coefficient_with_scattering_by_density_of_states_microvolt_per_K": {"300 K": [-467, -272, -101, -10], "600 K": [-559, -361, -173, -39], "900 K": [-620, -422, -229, -74]}, "seebeck_coefficient_by_axis_microvolt_per_K": {"best conducting": {"300 K": [-526, -330, -154, -66], "600 K": [-641, -444, -256, -115], "900 K": [-711, -513, -320, -151]}, "second": {"300 K": [-528, -332, -155, -68], "600 K": [-647, -450, -261, -122], "900 K": [-722, -524, -330, -161]}, "third": {"300 K": [-520, -324, -149, -66], "600 K": [-639, -442, -255, -122], "900 K": [-718, -520, -328, -165]}}, "conductivity_over_relaxation_time_1e18_per_ohm_m_s": {"300 K": [0.023, 0.23, 2.3, 22], "600 K": [0.022, 0.22, 2.2, 21], "900 K": [0.021, 0.21, 2.1, 19]}, "conductivity_over_relaxation_time_by_axis_1e18_per_ohm_m_s": {"best conducting": {"300 K": [0.032, 0.32, 3.2, 31], "600 K": [0.031, 0.31, 3.1, 29], "900 K": [0.029, 0.29, 2.8, 26]}, "second": {"300 K": [0.019, 0.19, 1.9, 19], "600 K": [0.019, 0.19, 1.9, 18], "900 K": [0.019, 0.19, 1.8, 17]}, "third": {"300 K": [0.017, 0.17, 1.7, 16], "600 K": [0.016, 0.16, 1.6, 15], "900 K": [0.015, 0.15, 1.5, 14]}}, "fermi_level_above_the_conduction_band_bottom_eV": {"300 K": [-0.09, -0.03, 0.05, 0.23], "600 K": [-0.24, -0.12, 0.01, 0.21], "900 K": [-0.43, -0.25, -0.06, 0.17]}, "conductivity_mass_in_electron_masses": {"300 K": [1.2, 1.2, 1.2, 1.3], "600 K": [1.3, 1.3, 1.3, 1.4], "900 K": [1.4, 1.4, 1.4, 1.5]}, "seebeck_mass_in_electron_masses": {"300 K": [1.3, 1.3, 1.4, 2.3], "600 K": [1.6, 1.6, 1.7, 2.2], "900 K": [1.9, 1.9, 1.9, 2.2]}, "highest_power_factor_over_relaxation_time_1e10_W_per_m_K2_s": {"300 K": 9.7, "600 K": 29, "900 K": 47}, "doping_at_that_power_factor_per_cm3": {"300 K": 1e+21, "600 K": 1e+21, "900 K": 1e+21}, "seebeck_coefficient_at_that_power_factor_microvolt_per_K": {"300 K": -67, "600 K": -119, "900 K": -157}, "with_a_coefficient_of_at_least_100_microvolt_per_K": {"highest_power_factor_over_relaxation_time_1e10_W_per_m_K2_s": {"300 K": 6.4}, "doping_at_that_power_factor_per_cm3": {"300 K": 3e+20}, "seebeck_coefficient_at_that_power_factor_microvolt_per_K": {"300 K": -101}}, "gap_of_these_bands_eV": 4.37}, "ground_state": {"method": "r²SCAN+rVV10", "program": "dft", "energy_above_hull_meV_per_atom": 93, "magnetic_order": "none"}, "notes_on_the_results": {"notes": ["The bands are r²SCAN's, corrected by a fit to HSE06's own levels at 66 k-points. Near the edges the fit misses a point that is left out of it by about 2 meV, on average.", "The bands have a gap of 4.37 eV, against a gap of 3.76 eV in r²SCAN with spin–orbit coupling.", "Within 0.3 eV of their bottom, the conduction bands have minima at the zone-boundary point k = (1, 0, −0.5) (one valley), at a point near k = (0, 0.67, 0) (2 valleys, in one spin–orbit branch, 0.11 eV higher) and at a point near k = (0.01, 0.65, 0) (2 valleys, in one spin–orbit branch, 0.21 eV higher). Here k is in the reciprocal axes of the conventional cell. Valleys with a barrier of under 15 meV between them count as one. Where the coupling parts the spins, a valley that is named for a point may lie beside it.", "The highest power factor is sought among the dopings of 10¹⁷ to 10²¹ per cm³ that give the coefficient the carriers' own sign, and leave the Fermi level within 0.5 eV of the gap. At 300, 600 and 900 K it is still rising at one of those limits. At 300 K its coefficient is under 100 μV/K in size, so the carriers' own conduction of heat would leave a poor thermoelectric.", "The remaining notes are on the crystal's structure and ground state.", "The crystal's relaxation began in space group P1 with 9 atoms in the primitive cell, and ended within 0.03 Å of the higher symmetry of space group Cm."]}, "run_times": {"this_property": ["r²SCAN single point (9 atoms, 80 k-points): 11 s on 4 vCPUs (AMD EPYC).", "r²SCAN single point (9 atoms, 288 k-points): 14 s on 16 vCPUs (AMD EPYC).", "r²SCAN single point with band energies (9 atoms, 80 k-points, bands at 245 k-points): 11 s on 16 vCPUs (AMD EPYC).", "r²SCAN single point with band energies, 2 runs (9 atoms, 80 k-points): 12 s (bands at 39 k-points) and 12 s (bands at 15 k-points) on 4 vCPUs (AMD EPYC).", "r²SCAN+SOC single point with band energies, 7 runs (9 atoms, 80 k-points): from 10 s (bands at 13 k-points) to 33 s (bands at 148 k-points) on 16 vCPUs (Intel Xeon), summing to 2.6 min.", "Gaussian-process model of a hybrid's correction to the bands, 3 runs: 1 to 2 s each on 4 vCPUs (AMD EPYC), summing to 4 s.", "HSE06+SOC single point with band energies, 2 runs (9 atoms, 36 k-points, light settings): 96 s (bands at 27 k-points) and 1.8 min (bands at 20 k-points) on 16 vCPUs (Intel Xeon).", "BoltzTraP2, band interpolation and Boltzmann transport (9 atoms, 10 bands, 439 irreducible k-points): 8 s on 4 vCPUs (AMD EPYC).", "BoltzTraP2, band interpolation and search for valleys (9 atoms, 10 bands, 439 irreducible k-points): 5 s on 4 vCPUs (AMD EPYC).", "Together these used 1.8 vCPU-hours."]}}